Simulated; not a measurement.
{"formula": "Hg2P3Cl", "space_group": "C2/c", "property": "point defect", "of": {"defect": "F on Cl's site"}, "method": {"name": "HSE06 supercell at one k-point, with the atoms held where r²SCAN left them after a search in PBEsol, and corrected for its size", "program": "VASP 6.6.1, with our DFT code for the band gap and the permittivities, and pydefect 0.10.1 for the correction"}, "notes": ["Charges from +2 to −2 were calculated, in a supercell of 48 atoms whose images lie 10.2 Å apart. There, at one mean-value k-point, away from Γ, VASP relaxed 17 defect structures with PBEsol, and then, with r²SCAN, the best at each charge that the defect held. A relaxation stops, often at its first step in the second functional, once it is predicted to gain under 4 meV more in the first or 8 meV in the second, and that gain is counted. One that runs out of steps may have up to 50 meV left. The size correction (after Kumagai and Oba) uses a static permittivity of 17 to 22 by axis.", "VASP then ran HSE06 on three of the defect's structures and on the perfect cell, with the atoms held. Those are the states that were stable in r²SCAN or might become so, and the hybrid hasn't tested any other charge. The valence-band top is the perfect cell's highest level, moved by r²SCAN's step from its k-point to the true top, and the gap of 1.7 eV is HSE06's by our DFT code. These values leave out spin–orbit coupling, which hardly changes the ground state's gap.", "An electron that might trap itself beside it wasn't sought. Only the nearest neighbours are listed, so longer bonds may be left out.", "The remaining notes are on the crystal's structure and ground state.", "The gap in r²SCAN is typically 20 to 30% too narrow, by our tests."], "values": {"host_band_gap_eV": 1.74, "stable_charges": [0], "transition_levels": []}, "structure": {"cell": {"a": 7.902, "b": 8.888, "c": 7.697, "beta": 97.99}, "sites": [["Hg", "8f", 0.2238, 0.1352, 0.1673], ["P", "4e", 0, 0.306, 0.25], ["P", "8f", 0.117, 0.4426, 0.4736], ["Cl", "4e", 0, 0.8722, 0.25]], "relaxed_in": "r²SCAN", "starting_structure": "a calculated one from the Materials Project"}, "ground_state": {"method": "r²SCAN", "program": "our DFT code", "energy_above_hull_meV_per_atom": 0, "magnetic_order": "none"}, "notes_on_the_results": {"notes": ["The defect is neutral at every Fermi level, with no level found in the gap. No positive state was found to be stable in the gap. No negative state was found to be stable in the gap (though the crossing (0/−2) lies only 0.12 eV inside the conduction band).", "Counting from the valence-band top, the study from r²SCAN's energies, in the same gap, has (0/−2) at 1.73 eV.", "At a charge of 0, it has 4 Hg at 2.50 to 3.57 Å, where Cl had 6 Hg at 3.04 to 3.45 Å (of which 2 Hg are now 3.36 to 3.42 Å away), and lies 0.4 Å off the site."], "on_the_method": {"known_error": "This sort of defect wasn't checked systematically, but donors' levels deeper than 0.1 eV were 0.3 eV from measured ones on average, and anion vacancies' 0.5 eV."}}, "run_times": {"this_property": ["Our DFT code, r²SCAN single point (12 atoms, 36 k-points): 8 s on 4 vCPUs (AMD EPYC).", "Our DFT code, r²SCAN single point (12 atoms, 192 k-points): 7 s on 16 vCPUs (AMD EPYC).", "Our DFT code, HSE06 single point with band energies (12 atoms, 63 k-points, bands at 3 k-points): 2.4 min on 16 vCPUs (AMD EPYC).", "Our DFT code, r²SCAN single point with band energies (12 atoms, 75 k-points, bands at 4 k-points): 11 s on 4 vCPUs (AMD EPYC).", "Our DFT code, r²SCAN DFPT Γ-point phonons, permittivity and Born charges with their ground state (12 atoms, 60 k-points, further k-points of its own for the field's response): 69 s on 16 vCPUs (Intel Xeon).", "pydefect, finite-size charge corrections, 17 runs: 2 to 3 s each on 4 vCPUs, summing to 39 s.", "Its runs, timed or not, include those on the perfect crystal, and the semilocal search for the defect's structures."]}}